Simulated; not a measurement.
{"formula": "Mg2CuSn", "space_group": "P2_1/m", "property": "orbital make-up of the electronic states", "method": {"name": "r²SCAN, with Löwdin's projections of the states", "program": "our DFT code", "known_error": "In our tests on 61 crystals, our DFT code and VASP agreed within 0.05 eV on a centre and 1 point on a share nine times in ten, but another choice of orbitals often changes a share by 10 to 60% of itself, and typically moves a centre by 0.1 eV, or by 0.3 for an early metal's d and 0.7 for a metal's p."}, "notes": ["Our DFT code projects the states on free atoms' orbitals, made orthogonal by Löwdin's method, and our own script averages over energy, so counts and shares are approximate.", "A shell's centre is the mean energy of the middle 80% of its filled states, over all its element's atoms, and its marks are the means around their 10% and 90% points. Its count includes its share of the bonds, so a formally empty shell has one too.", "Energies are from the Fermi level, and states are counted down to −12 eV, or −17 for Sn 5s and Sn 5p. A shell may have gaps between its marks, so its centre is a mean and needn't be a level. Weight in a distant band can pull a mark far out, and the centre too.", "Densities of states are of both spins, and are converged to about 5%, except beside narrow peaks and in dips. Those at the Fermi level are averaged over about 0.1 eV, so beside a steep edge they take in its tail.", "These states are calculated without spin–orbit coupling, which would split Sn 5p."], "caution": "Some of these results are doubtful; see the notes after them.", "structure": {"cell": {"a": 5.611, "b": 4.368, "c": 6.906, "beta": 112.46}, "sites": [["Mg", "2e", 0.1335, 0.25, 0.4208], ["Mg", "2e", 0.248, 0.25, 0.911], ["Cu", "2e", 0.6178, 0.25, 0.3239], ["Sn", "2e", 0.6791, 0.25, 0.7691]], "relaxed_in": "r²SCAN", "starting_structure": "a calculated one from the Alexandria database"}, "values": {"filled_shells": {"Cu 3d": {"electrons_per_atom": 9.8, "centre_eV": -3.37, "lower_mark_eV": -4.0, "upper_mark_eV": -2.7}, "Sn 5s": {"electrons_per_atom": 1.7, "centre_eV": -7.69, "lower_mark_eV": -9.5, "upper_mark_eV": -2.9}, "Sn 5p": {"electrons_per_atom": 4.0, "centre_eV": -2.94, "lower_mark_eV": -5.4, "upper_mark_eV": -0.6}}, "states_at_the_fermi_level_per_eV_per_atom": 0.27, "mean_states_per_eV_per_atom_in_ranges_from_the_fermi_level": {"−1.5 to 0 eV": 0.36, "−0.3 to 0 eV": 0.31, "0 to 0.3 eV": 0.26, "0 to 1.5 eV": 0.28}, "shares_at_the_fermi_level_percent": {"Sn 5p": 49, "Cu 3d": 6, "Sn 5s": 2, "the rest": 43}, "states_at_the_fermi_level_per_eV_per_atom_of_its_element": {"Cu 3d": 0.067, "Sn 5s": 0.027, "Sn 5p": 0.53}}, "ground_state": {"method": "r²SCAN", "program": "our DFT code", "energy_above_hull_meV_per_atom": 114, "magnetic_order": "none"}, "notes_on_the_results": {"notes": ["Within 1.5 eV of the Fermi level the density of states, per eV and atom and averaged over about 0.1 eV, is highest (0.41) at −1.20 eV. Within 1.5 eV of the Fermi level it is lowest (0.22) at +0.85 eV.", "The rest of the states lies in shells that aren't named, such as most elements' outer s, or in no orbital, as between the atoms. At the Fermi level it is so large that the named shells are a poor description. Most metals' empty p shells aren't projected on, so their neighbours' counts and shares take in part of that weight."]}, "run_times": {"this_property": ["Our DFT code, r²SCAN single point with density of states (8 atoms, 336 k-points, 2,145-point k-mesh for the density of states): 26 s on 16 vCPUs (AMD EPYC)."]}}